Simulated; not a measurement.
{"formula": "Mg14CrVO16", "space_group": "P4/mmm", "property": "Bader charges", "method": {"name": "r²SCAN+U (U = 1 eV on Cr and 1 eV on V), with Bader's analysis of the density", "program": "our DFT code", "known_error": "In our tests on over 100 crystals, our DFT code's and VASP's mean charges of an element differed by 0.01 e in the median, and by about 0.3 e at most, in perchlorates, where our DFT code's match a calculation with all the electrons."}, "notes": ["Sites are numbered by element in the order of the structure's list, and are given only where an element's atoms differ by 0.05 e or more.", "A Bader charge is not an oxidation state: in a salt it's usually smaller, and in an alloy it also counts how the atoms share the space.", "Our own script averages the atoms' charges, and gives any maximum of the density on a bond between two like atoms of a non-metal or metalloid to those atoms.", "The remaining notes are on the crystal's structure and ground state.", "In our tests on oxides, the gap in r²SCAN with a U missed measured ones by 0.5 eV on average, and was about as often too wide as too narrow.", "r²SCAN+U can choose the wrong magnetic order, or give one to a crystal that really has none."], "caution": "The crystal's structure or ground state is in some doubt; see the notes after the results.", "structure": {"cell": {"a": 8.494, "c": 4.191}, "sites": [["Mg", "2e", 0, 0.5, 0.5], ["Mg", "4k", 0.2503, 0.2503, 0.5], ["Mg", "4l", 0.2537, 0, 0], ["Mg", "4n", 0.2495, 0.5, 0], ["Cr", "1b", 0, 0, 0.5], ["V", "1d", 0.5, 0.5, 0.5], ["O", "1a", 0, 0, 0], ["O", "1c", 0.5, 0.5, 0], ["O", "2f", 0, 0.5, 0], ["O", "4j", 0.2497, 0.2497, 0], ["O", "4m", 0.2582, 0, 0.5], ["O", "4o", 0.2465, 0.5, 0.5]], "relaxed_in": "r²SCAN+U (U = 1 eV on Cr and 1 eV on V)", "starting_structure": "a calculated one from the Materials Project"}, "values": {"mean_charges_e": {"Mg": 1.74, "Cr": 1.43, "V": 1.45, "O": -1.71}, "charges_of_unlike_sites_e": {"O1": -1.62, "O2": -1.65, "O3": -1.74, "O4": -1.74, "O5": -1.7, "O6": -1.7}, "mean_basin_volumes_Å3": {"Mg": 4.5, "Cr": 9.3, "V": 9.3, "O": 13.8}}, "ground_state": {"method": "r²SCAN+U", "program": "our DFT code", "energy_above_hull_meV_per_atom": 45, "magnetic_order": "antiferromagnetic"}, "notes_on_the_results": {"notes": ["The remaining notes are on the crystal's structure and ground state.", "The lowest calculated mixture of competing phases rests on the fitted energy of Cr, with which that metal's compounds are usually off by 0.1 eV for each of its atoms, and seldom by over 0.3. Alloys and other metal-rich compounds of Cr are left out in r²SCAN+U, and one of them might lower the mixture."]}, "run_times": {"this_property": ["Our DFT code, r²SCAN+U single point with Bader charges (64 atoms, 72 k-points, spin-polarised): 52 s on 16 vCPUs (AMD EPYC)."]}}